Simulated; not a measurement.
{"formula": "Ba9Sn3N2", "space_group": "P-3m1", "property": "plasma frequency and Fermi velocity", "method": {"name": "r²SCAN", "program": "The DFT code and BoltzTraP2 26.3.1", "known_error": "In our tests on 28 metals, its plasma frequencies missed the measured ones by 13% in the median and were mostly too high, most of all in the magnets Fe and FeSn, at 1.7 and 2.6 times the measured."}, "notes": ["BoltzTraP2 interpolated the bands from 885 irreducible k-points. The sums over the Fermi surface are at 300 K, without spin–orbit coupling. The plasma frequency is Drude's, unscreened. All electrons are taken to have one mean free path λ, which isn't calculated. Correlations that make electrons heavier are left out."], "caution": "Some of these results are doubtful; see the notes after them.", "values": {"plasma_frequency_eV": 0.8, "rms_fermi_velocity_1e5_m_per_s": 2.53, "resistivity_times_mean_free_path_1e-16_ohm_m2": 243, "lowest_plasma_frequency_eV": 0.79, "highest_plasma_frequency_eV": 0.82, "resistivity_times_mean_free_path_along_best_axis_1e-16_ohm_m2": 240, "resistivity_times_mean_free_path_along_worst_axis_1e-16_ohm_m2": 250}, "structure": {"cell": {"a": 7.828, "c": 9.646}, "sites": [["Ba", "3e", 0.5, 0, 0], ["Ba", "6i", 0.1748, 0.8252, 0.3229], ["Sn", "1a", 0, 0, 0], ["Sn", "2d", "1/3", "2/3", 0.665], ["N", "2d", "1/3", "2/3", 0.1831]], "relaxed_in": "r²SCAN", "starting_structure": "a calculated one from the Alexandria database"}, "ground_state": {"method": "r²SCAN", "program": "dft", "energy_above_hull_meV_per_atom": 0, "magnetic_order": "none"}, "notes_on_the_results": {"notes": ["The plasma frequency is 0.79 eV in the ab plane and 0.82 along c, with a root mean square of 0.80. On their own k-mesh, these sums have 0.14 states per eV and atom at the Fermi level.", "The resistivity times λ is 240 × 10⁻¹⁶ Ω m² in the ab plane and 250 along c, with a harmonic mean of 243.", "In this method it has few carriers, whose number rests on a slight overlap of the bands, so these figures are only rough.", "The remaining notes are on the crystal's structure and ground state.", "The ground state's bands, in r²SCAN, touch or overlap only slightly, and that functional can close a real gap."]}, "run_times": {"this_property": ["r²SCAN single point with band energies, 9 runs (14 atoms, 100 k-points): from 12 s (bands at 24 k-points) to 82 s (bands at 885 k-points) on 16 vCPUs, summing to 5.2 min.", "BoltzTraP2, band interpolation and Boltzmann transport, 5 runs (14 atoms): from 2 s (12 bands, 24 irreducible k-points) to 8 s (12 bands, 885 irreducible k-points) on 4 vCPUs (AMD EPYC), summing to 19 s.", "Together these used 84 vCPU-minutes."]}}